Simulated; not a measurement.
{"formula": "FeB4", "space_group": "Pnnm", "property": "surface energy and work function", "of": {"face": "(0 1 0)", "terminations": ["B, with B at 0.32 Å and B at 0.97 Å beneath it as cut", "Fe, with B at 0.67 Å beneath it as cut"]}, "method": {"name": "r²SCAN on a slab", "program": "dft", "known_error": "In our r²SCAN tests on four faces of Fe and Ni, work functions were 0.25 to 1.0 eV too low, and Fe's mean surface energy matched measurement; other magnets' are untested."}, "notes": ["The slab was started in the crystal's magnetic order, and no other was tried at the face.", "The surface stress is rough: in our test on one face of a metal, it went from 0.8 to 1.9 N/m with the mesh and the thickness.", "The cut breaks 44.3 Fe–B (1.99 to 2.24 Å) and 22.2 B–B (1.70 to 1.98 Å) bonds per nm², for the two new faces together.", "The slab's two sides differ, so its energy and stress are their means, and any pair of numbers is in the order of the terminations.", "The slab is bare and stoichiometric. A learned potential (PET-OMat) chose its cut and starting positions, from which r²SCAN relaxed it, with its middle held. A reconstruction may have been missed, and no other thickness was tried.", "The remaining notes are on the crystal's structure and ground state.", "The measured crystal that matches it was made under high pressure, and may be only metastable at normal pressure.", "r²SCAN puts the magnetic metals Cr, Fe and Co too low in energy beside many of their compounds, so one that has been made can seem unstable, most of all where that element is among its competing phases."], "caution": "The crystal's structure or ground state is in some doubt; see the notes after the results.", "structure": {"cell": {"a": 4.515, "b": 5.251, "c": 2.997}, "sites": [["Fe", "2a", 0, 0, 0], ["B", "4g", 0.1618, 0.3731, 0], ["B", "4g", 0.2478, 0.6874, 0]], "relaxed_in": "r²SCAN", "starting_structure": "a measured one from the Crystallography Open Database", "slab": {"atoms": 20, "thickness_A": 10.5, "surface_cell": {"a": 3.0, "b": 4.52, "gamma": 90.0}}}, "values": {"mean_surface_energy_J_per_m2": 3.42, "work_function_eV": [6.06, 3.82], "mean_tensile_surface_stress_averaged_over_directions_N_per_m": 6.1, "outer_atoms_move_out_from_slab_middle_A": [{"B": -0.03}, {"Fe": -0.05}]}, "ground_state": {"method": "r²SCAN", "program": "dft", "energy_above_hull_meV_per_atom": 14, "magnetic_order": "ferromagnetic", "kind_of_order_is_decided_in_this_method": false}, "notes_on_the_results": {"notes": ["Another cut of this face gives 3.41 J/m², as the mean of its two sides.", "Another cut of this face gives 3.29 J/m².", "The remaining notes are on the crystal's structure and ground state.", "The magnetic order is undecided, since the lowest states are too close to rank with confidence. DFT often gives a metal weak moments that the real one lacks, so this one's may not be real."]}, "run_times": {"this_property": ["The learned potential PET-OMat, first guess at the structure, which DFT may not use (10 atoms): 6 s on 4 vCPUs (AMD EPYC).", "The learned potential PET-OMat, screening and relaxations of candidate slabs, 3 runs (at most 96 atoms): from 63 s (1 face) to 3.2 min (13 faces) on 16 vCPUs (AMD EPYC), summing to 5.3 min.", "r²SCAN relaxation in a fixed cell, 8 runs (spin-polarised, cell with vacuum): from 3.3 min (40 atoms, 52 k-points, 7 steps) to 17 min (60 atoms, 52 k-points, 6 steps) on 16 vCPUs, summing to 75 min.", "r²SCAN single point, 15 runs: from 14 s (10 atoms, 2,860 k-points) to 9.5 min (50 atoms, 110 k-points, spin-polarised, cell with vacuum) on 16 vCPUs, summing to 46 min.", "r²SCAN relaxation in a fixed cell, with its SCF unconverged (20 atoms, 104 k-points, spin-polarised, cell with vacuum): 3.4 min on 16 vCPUs (Intel Xeon).", "Together these used 35 vCPU-hours.", "These runs were for 7 cuts of its faces together."]}}